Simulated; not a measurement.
{"formula": "Sr3Al2Sn2", "space_group": "Immm", "property": "optical response and colour of a metal", "method": {"name": "r²SCAN", "program": "dft", "known_error": "In our tests on 21 metals, its reflectance near 633 nm missed the measured one by 4 percentage points in the median, but by 19 to 28 in copper, TiN and AuAl₂, and in an earlier test by 38 in VN."}, "notes": ["The spectrum is that of independent particles, without local fields or spin–orbit coupling. The free electrons' damping isn't calculated, but taken as 0.1 eV. The transitions between bands are smeared by 0.1 eV, and their lifetimes, which would smooth peaks and dips, are left out.", "A reflectance is a flat surface's at normal incidence, and the colour is that of its mirror reflection in daylight. They and ε are means over polarisations. The film is free-standing and has that mean ε, and the sunlight is AM1.5G. The sphere is far smaller than the wavelength, and a value for a range is a mean over photon energy.", "The lowest plasmon is taken as the first energy at which ε₁ rises through zero with an ε₂ under 2, or under 5 if that zero is sharp. The strongest peak of energy loss can lie far higher."], "values": {"unscreened_plasma_energy_of_free_electrons_eV": 2.3, "least_unscreened_plasma_energy_over_polarisations_eV": 0.9, "polarisation_of_plasmon_and_onset": "along a", "lowest_plasmon_eV": 0.64, "interband_onset_eV": 0.67, "width_of_clear_window_above_plasmon_eV": 0.03, "reflectance_percent": {"450 nm": 48, "550 nm": 46, "633 nm": 44, "650 nm": 44}, "permittivity_at_633_nm": {"ε1": 11, "ε2": 16}, "interband_ε2": {"0.5 eV": 3.4, "0.75 eV": 4.6, "1 eV": 9.2, "1.25 eV": 9.4, "1.5 eV": 9.9, "2 eV": 16, "3 eV": 12, "5 eV": 5.0}, "colour_CIELAB": {"L*": 73, "a*": 0, "b*": -2, "C*": 2}, "sunlight_absorbed_by_an_opaque_piece_percent": 57, "daylight_through_a_10_nm_film_percent": 25, "width_of_hyperbolic_range_eV": 0.44, "absorption_of_a_small_sphere_in_water_um2_per_um3": {"400 to 700 nm": 12, "700 to 1350 nm": 3.6}, "mean_interband_ε2_from_800_to_2500_nm": 7.5}, "structure": {"cell": {"a": 4.493, "b": 4.989, "c": 19.94}, "sites": [["Sr", "2a", 0, 0, 0], ["Sr", "4j", 0.5, 0, 0.1824], ["Al", "4i", 0, 0, 0.4367], ["Sn", "4j", 0.5, 0, 0.3592]], "relaxed_in": "r²SCAN", "starting_structure": "a measured one from the Crystallography Open Database"}, "ground_state": {"method": "r²SCAN", "program": "dft", "energy_above_hull_meV_per_atom": 0, "magnetic_order": "none"}, "notes_on_the_results": {"notes": ["The free electrons' plasma energy is 2.30 eV (2.8 along a, 2.7 along b and 0.9 along c). The plasmon is given for light polarised along a, where the crystal conducts best. With the transitions between bands, the lowest plasmon lies at 0.64 eV, where that polarisation's ε₁ rises through zero and ε₂, with the free electrons' part, is 3.8. With such a loss a zero counts only if its width is under a fifth of its energy, and this one's is 0.12 eV, which depends on the assumed damping. By axis, the lowest plasmons are: 0.64 eV along a, none under 8 eV (a zero at 0.86 eV is too damped) along b and none under 8 eV (a zero at 0.16 eV is too damped) along c.", "Up to 8 eV, the mean ε₂ of the transitions between bands has a local peak of 19 at 2.2 eV. For light polarised along a, the ε₂ of the transitions between bands first reaches 1 at 0.67 eV. It stays under 1 from the plasmon up to 0.67 eV, which is a clear window of 0.03 eV, less than the transitions are smeared by.", "At 633 nm, by axis, ε is 14 + 21i along a, 6.5 + 9.5i along b and 14 + 17i along c. Depending on the polarisation, it reflects 49% along a, 35% along b and 46% along c, a contrast of 14 points.", "Between 0.5 and 5 eV, a small sphere of it in water absorbs with its most prominent peak at 0.77 eV, where its cross-section for each volume is 8.3 μm² per μm³ and ε is −3.0 + 3.7i for the polarisation that absorbs most. By 5 eV that cross-section has risen further, to 106. The sphere's plasmon needs ε₁ near −3.5 and a small ε₂.", "From 0.3 eV, the lowest energy that is looked at, to 0.74 eV the crystal is hyperbolic: ε₁ is negative for one polarisation and positive for another, and in both larger in size than ε₂. The loss matters least at 0.36 eV, where ε is −39 + 16i along a, −37 + 27i along b and 19 + 2.2i along c. Its upper end is set by the negative ε₁, where ε is −3.8 + 4.0i along b."]}, "run_times": {"this_property": ["r²SCAN single point with independent-particle optics (7 atoms, 320 k-points, 76 empty bands): 16 min on 4 vCPUs (AMD EPYC)."]}}